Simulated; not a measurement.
{"formula": "MgCd2NpO6", "space_group": "P2_1/c", "property": "orbital make-up of the electronic states", "method": {"name": "r²SCAN+U (U = 1 eV on Np), with Löwdin's projections of the states", "program": "dft", "known_error": "We haven't tested it with a U on an f shell, and without a U another choice of orbitals often changes a share by 10 to 60% of itself, and typically moves a centre by 0.1 eV, or by 0.3 for an early metal's d and 0.7 for a metal's p."}, "notes": ["The DFT code projects the states on free atoms' orbitals, made orthogonal by Löwdin's method, and our own script averages over energy, so counts and shares are approximate.", "A shell's centre is the mean energy of the middle 80% of its filled states, over all its element's atoms, and its marks are the means around their 10% and 90% points. Its count includes its share of the bonds, so a formally empty shell has one too.", "What a shell has below the lowest energy that is counted, as in the 2s bands of N, O and F, is left out, so its count can be short.", "In our tests against measurement (in arXiv:1505.05245 and arXiv:2007.11150), r²SCAN put the d states of Zn and Cd 1.6 to 3.2 eV too high.", "Energies are from the valence-band top, and states are counted down to −12 eV, or −17 for Cd 4d. A shell may have gaps between its marks, so its centre is a mean and needn't be a level. Weight in a distant band can pull a mark far out, and the centre too.", "The U lowers the filled states of the shell that it acts on and raises the empty ones, so these figures depend on its size.", "In reality the 5f states of Np are much changed by spin–orbit coupling and by correlation, which are left out, so their figures are only a rough guide.", "The shares of the highest filled and the lowest empty state are means over any states that are degenerate with them. Those within 0.3 eV can differ, since a flatter band nearby can outweigh that state.", "The rest of the states lies in shells that aren't named, such as most elements' outer s, or in no orbital, as between the atoms. Most metals' empty p shells aren't projected on, so their neighbours' counts and shares take in part of that weight.", "The d shell of Np is wide enough to take in part of the neighbours' states, so its weight in the filled states can be too high.", "The remaining notes are on the crystal's structure and ground state.", "The ground state's moments on neptunium are the spins alone, without the orbital moments that spin–orbit coupling brings. The real moments on neptunium, and their order, may be quite different, or they may vanish.", "With spin–orbit coupling a gap in r²SCAN+U is usually too narrow, so it needn't be nearer the real one than the gap without.", "r²SCAN+U can choose the wrong magnetic order, or give one to a crystal that really has none."], "caution": "The crystal's structure or ground state is in some doubt; see the notes after the results.", "values": {"filled_shells": {"Cd 4d": {"electrons_per_atom": 9.9, "centre_eV": -6.67, "lower_mark_eV": -6.9, "upper_mark_eV": -5.4}, "Np 6d": {"electrons_per_atom": 1.8, "centre_eV": -3.57, "lower_mark_eV": -5.6, "upper_mark_eV": -2.0}, "Np 5f": {"electrons_per_atom": 3.6, "centre_eV": -1.44, "lower_mark_eV": -3.2, "upper_mark_eV": -0.4}, "O 2p": {"electrons_per_atom": 4.9, "centre_eV": -2.15, "lower_mark_eV": -4.5, "upper_mark_eV": -0.6}}, "shares_within_0.3_eV_of_the_valence_band_top_percent": {"O 2p": 81, "Np 5f": 10, "Cd 4d": 3, "the rest": 6}, "shares_within_0.3_eV_of_the_conduction_band_bottom_percent": {"Np 5f": 85, "O 2p": 11, "the rest": 3}, "shares_of_the_highest_filled_state_percent": {"O 2p": 86, "Cd 4d": 4, "Np 5f": 3, "the rest": 7}, "shares_of_the_lowest_empty_state_percent": {"Np 5f": 90, "O 2p": 6, "the rest": 5}, "other_spins_edge_below_the_valence_band_top_eV": 0.02, "other_spins_edge_above_the_conduction_band_bottom_eV": 0.08, "top_and_bottom_have_opposite_spins": true}, "structure": {"cell": {"a": 5.463, "b": 5.641, "c": 9.682, "beta": 124.31}, "sites": [["Mg", "2a", 0, 0, 0], ["Cd", "4e", 0.2597, 0.0495, 0.7498], ["Np", "2d", 0.5, 0, 0.5], ["O", "4e", 0.1386, 0.0537, 0.25], ["O", "4e", 0.2497, 0.6918, 0.0579], ["O", "4e", 0.3762, 0.1958, 0.0617]], "relaxed_in": "r²SCAN+U (U = 1 eV on Np)", "starting_structure": "a calculated one from the Alexandria database"}, "ground_state": {"method": "r²SCAN+U", "program": "dft", "energy_above_hull_meV_per_atom": 0, "magnetic_order": "ferromagnetic", "kind_of_order_is_decided_in_this_method": false}, "notes_on_the_results": {"notes": ["The remaining notes are on the crystal's structure and ground state.", "The magnetic order is undecided, since the lowest states are too close to rank with confidence.", "The electrons with a U may settle in several states, and this is the lowest that a search found in this cell."]}, "run_times": {"this_property": ["r²SCAN+U single point with density of states (20 atoms, 100 k-points, 700-point k-mesh for the density of states, spin-polarised): 2.0 min on 16 vCPUs (Intel Xeon)."]}}